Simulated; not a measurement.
{"formula": "Ir", "space_group": "Fm-3m", "property": "the elastic constants, and the bulk, shear and Young's moduli, in HSE06", "method": {"name": "small strains in HSE06, starting from the crystal as relaxed in HSE06", "program": "dft", "run_in": "HSE06", "as_run": ["The DFT code strained the relaxed crystal in HSE06. Its stresses are corrected for a coarse k-mesh by runs of r²SCAN. r²SCAN has next to no gap there, so that correction is rough."], "in_general": "The crystal is relaxed in HSE06, with D3 dispersion if its ground state is in HSE06+D3 or has layers, chains or molecules, and strained slightly along each independent direction, in its magnetic order. Each cell's atoms are relaxed on a coarse k-mesh, and r²SCAN's change of stress on a fine one corrects for that, except in magnetic, correlated or nearly gapless insulators. The moduli are Hill's means at 0 K. The DFT code relaxes the crystal and each strained cell's atoms, and gives the stresses. Our own scripts combine them and fit the constants."}, "caution": "Some of these results are doubtful; see the notes after them.", "structure": {"cell": {"a": 3.825}, "sites": [["Ir", "4a", 0, 0, 0]], "relaxed_in": "HSE06", "starting_structure": "a measured one from the Crystallography Open Database"}, "values": {"bulk_modulus_in_HSE06_in_GPa": 399, "shear_modulus_in_HSE06_in_GPa": 263, "Young's_modulus_in_HSE06_in_GPa": 646}, "notes_on_the_results": {"notes": ["The DFT code strained the relaxed crystal in HSE06. Its stresses are corrected for a coarse k-mesh by runs of r²SCAN. r²SCAN has next to no gap there, so that correction is rough.", "Elastic constants in GPa (atoms relaxed under strains of about 2%): C₁₁ = 678, C₁₂ = 260, C₄₄ = 306.", "A polycrystal, by Hill's mean: bulk modulus 399 GPa, shear modulus 263 GPa, Young's modulus 646 GPa, Poisson's ratio 0.23.", "With 4,913 k-points on the coarse mesh in place of 3,375, the bulk and shear moduli are 399 and 258 GPa, and single strains' stiffnesses move by up to 3%.", "Held at the hybrid's lattice and not its own, and with its atoms relaxed, r²SCAN gives a bulk modulus of 410 GPa and a shear modulus of 252 GPa."], "on_the_method": {"caveats": ["With 4,913 k-points on the coarse mesh in place of 3,375, the bulk and shear moduli are 399 and 258 GPa, and single strains' stiffnesses move by up to 3%."]}}, "run_times": {"this_calculation": ["r²SCAN relaxation in a fixed cell for the elastic constants (1 atom, 30×30×30 k-mesh, 1 step): 4 s on 4 vCPUs (AMD EPYC).", "r²SCAN relaxation in a fixed cell for the elastic constants, 2 runs (1 atom, 30×30×30 k-mesh, 1 step): 12 to 15 s each on 16 vCPUs (Intel Xeon).", "HSE06 relaxation in a fixed cell for the elastic constants, 2 runs (1 atom, 15×15×15 k-mesh, 1 step): 57 to 68 s each on 16 vCPUs (Intel Xeon).", "r²SCAN single point for the elastic constants, 6 runs (1 atom): from 2 s (15×15×15 k-mesh) to 11 s (30×30×30 k-mesh) on 4 vCPUs (AMD EPYC), summing to 32 s.", "HSE06 single point for the elastic constants, 2 runs (1 atom, 17×17×17 k-mesh): 89 s each on 16 vCPUs (AMD EPYC).", "Together these used 90 vCPU-minutes."]}}